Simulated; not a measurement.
{"formula": "LaAsS3", "space_group": "Pna2_1", "property": "relaxed structure and formation energy", "method": {"name": "r²SCAN", "program": "dft", "known_error": "On compounds other than oxides and halides in our tests, it missed measured formation enthalpies by 0.06 eV per atom and volumes by 1.6% on average. Its competing phases and elements may have used one too. Put on one zero, their energies agreed within 0.13 meV per atom in nine of ten, but about one magnetic run in fifty ended in another state."}, "notes": ["A learned potential took the relaxation's first steps, and DFT finished it. No distortion of lower symmetry was looked for, except any that an order of spins or orbitals brings, so the crystal may be unstable against one.", "The hull is built from a list of measured and predicted phases of these elements, in the same method. Most of those were relaxed by a learned potential and then loosely by DFT, which in a few left the potential's cell as it was.", "A label such as S1 counts that element's sites, in the structure's order.", "The gap in r²SCAN is typically 20 to 30% too narrow, by our tests."], "structure": {"cell": {"a": 7.515, "b": 6.637, "c": 9.602}, "sites": [["La", "4a", 0.1109, 0.0406, 0], ["As", "4a", 0.0415, 0.5381, 0.2138], ["S", "4a", 0.0327, 0.3591, 0.4955], ["S", "4a", 0.1695, 0.8214, 0.3019], ["S", "4a", 0.2017, 0.8502, 0.6826]], "relaxed_in": "r²SCAN", "before_relaxation": {"source": "a calculated one from the Alexandria database", "space_group": "Pna2_1", "cell": {"a": 7.488, "b": 6.664, "c": 9.6}, "sites": [["La", "4a", 0.1076, 0.0391, 0], ["As", "4a", 0.0375, 0.5347, 0.2168], ["S", "4a", 0.0375, 0.3587, 0.4949], ["S", "4a", 0.1722, 0.8204, 0.3023], ["S", "4a", 0.2009, 0.8445, 0.6828]]}}, "values": {"formation_energy_eV_per_atom": -1.33, "energy_above_hull_meV_per_atom": 39, "cohesive_energy_eV_per_atom": 4.46, "band_gap_eV": 1.39, "gap_is_direct": false, "least_direct_gap_eV": 1.46, "density_g_per_cm3": 4.3, "volume_Å3_per_atom": 23.95, "magnetic_order": "none", "dimensions_of_bonding": 3, "is_polar": true, "nearest_neighbours_Å": {"As–S": 2.27, "La–S": 2.86}, "neighbours": {"La": "8 S at 2.86 to 3.37 Å", "As": "3 S (1 at 2.27, 1 at 2.28 and 1 at 2.32 Å) [AsS₃ trigonal pyramid]", "S1": "1 As at 2.27 Å and 2 La at 2.86 and 2.94 Å", "S2": "1 As at 2.28 Å and 3 La (1 at 2.98, 1 at 3.13 and 1 at 3.27 Å)", "S3": "1 As at 2.32 Å and 3 La (1 at 3.02, 1 at 3.05 and 1 at 3.37 Å)"}, "lowest_mixture_of_other_formulas": [{"formula": "La4As2S9", "space_group": "Pbcn", "share_of_atoms": 0.75, "formation_energy_eV_per_atom": -1.77, "structure_is_by_analogy": true}, {"formula": "As2S3", "space_group": "P2_1/c", "share_of_atoms": 0.25, "formation_energy_eV_per_atom": -0.168, "structure_is_from": "the Materials Project"}], "energy_above_that_mixture_meV_per_atom": 39}, "notes_on_the_results": {"notes": ["Through its 8 S, La shares edges with 4 La and 2 As, and corners with 6 La and 4 As. Through its 3 S, As shares edges with 2 La, and corners with 4 La.", "The formation energy is relative to double hcp La, black As (not its usual form) and orthorhombic S₈.", "Another structure of this formula, one built by analogy with a form of LaAsO₃, in space group P2_1/m, lies 33 meV per atom below the crystal. That structure has a formation energy of −1.363 eV per atom and 23.0 Å³ per atom, and is listed with 10 atoms in its primitive cell. On its own mesh of k-points, that structure's gap is 2.0 eV in r²SCAN.", "The relaxed crystal is itself among the listed phases, one from Alexandria.", "No moments survive from a start with parallel spins.", "The band gap is indirect, from Γ to a point near k = (0.07, 0.24, 0). At their nearest, the two edges' k-points lie 0.24 Å⁻¹ apart. The least direct gap lies at Γ. Here k is in the reciprocal axes of the conventional cell."]}, "run_times": {"relaxation_and_ground_state": ["The learned potential PET-MAD, first guess at the structure, which DFT may not use (20 atoms): 14 s on 4 vCPUs (Intel Xeon).", "r²SCAN single point, 2 runs (20 atoms): 39 s (24 k-points, spin-polarised) and 55 s (90 k-points) on 4 vCPUs (AMD EPYC).", "r²SCAN relaxation (20 atoms, 24 k-points, 5 steps): 15 s on 16 vCPUs (AMD EPYC).", "r²SCAN single point with band energies (20 atoms, 24 k-points, bands at 57 k-points): 27 s on 16 vCPUs (AMD EPYC).", "r²SCAN single point with band energies, 2 runs (20 atoms, 24 k-points): 22 s (bands at 10 k-points) and 34 s (bands at 11 k-points) on 4 vCPUs (AMD EPYC).", "Together these used 22 vCPU-minutes."]}}